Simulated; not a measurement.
{"formula": "Sr5(PO4)3Br", "space_group": "P6_3/m", "property": "electronic permittivity and Born charges", "method": {"name": "HSE06 perturbation theory, with the ions held, on the structure from r²SCAN", "program": "dft", "known_error": "In our tests of HSE06 on 19 crystals without moments, the electronic permittivity was typically 2% from the measured one, and at worst 35% too low."}, "notes": ["The indices and the reflectance, at normal incidence, hold well below the gap and above the vibrations, and the polarisability is by Clausius and Mossotti's relation. A single permittivity is a mean over directions, and the single index and the reflectance follow from the mean electronic permittivity. The principal indices are listed lowest first, and the birefringence is their spread.", "Tensors have x along a and y in the plane of a and b, and a Born tensor is that of the atom at its site's listed position, with a row for each direction of the field. An element's sites are numbered in the structure's order.", "The structure's stability wasn't tested in HSE06.", "The remaining notes are on the crystal's structure and ground state.", "The gap in r²SCAN is typically 20 to 30% too narrow, by our tests."], "caution": "Some of these results are doubtful; see the notes after them.", "values": {"electronic_permittivity": 2.82, "refractive_index": 1.68, "principal_refractive_indices": [1.676, 1.676, 1.685], "birefringence": 0.009, "reflectance_below_the_gap": 0.064, "electronic_polarisability_Å3_per_formula_unit": 28.1, "electronic_permittivity_tensor": [[2.81, 0, 0], [0, 2.81, 0], [0, 0, 2.84]], "born_charges_e": [{"site": "Sr1", "mean": 2.51, "tensor": [[2.5, -0.05, 0], [0.05, 2.5, 0], [0, 0, 2.52]]}, {"site": "Sr2", "mean": 2.55, "tensor": [[2.52, -0.1, 0], [-0.15, 2.46, 0], [0, 0, 2.66]]}, {"site": "P", "mean": 3.35, "tensor": [[3.45, -0.05, 0], [-0.17, 3.37, 0], [0, 0, 3.23]]}, {"site": "O1", "mean": -1.81, "tensor": [[-2.55, -0.41, 0], [-0.41, -1.49, 0], [0, 0, -1.4]]}, {"site": "O2", "mean": -1.83, "tensor": [[-2.39, 0.33, 0], [0.35, -1.77, 0], [0, 0, -1.32]]}, {"site": "O3", "mean": -1.78, "tensor": [[-1.58, 0.16, 0.34], [0.2, -1.56, -0.34], [0.32, -0.3, -2.19]]}, {"site": "Br", "mean": -1.13, "tensor": [[-0.98, 0.03, 0], [-0.03, -0.98, 0], [0, 0, -1.43]]}]}, "structure": {"cell": {"a": 9.993, "c": 7.205}, "sites": [["Sr", "4f", "1/3", "2/3", 0.0019], ["Sr", "6h", 0.0066, 0.2633, 0.25], ["P", "6h", 0.4098, 0.3724, 0.25], ["O", "6h", 0.1394, 0.6564, 0.25], ["O", "6h", 0.5354, 0.1244, 0.25], ["O", "12i", 0.0909, 0.3595, 0.5762], ["Br", "2b", 0, 0, 0]], "relaxed_in": "r²SCAN", "starting_structure": "a measured one from the Crystallography Open Database"}, "ground_state": {"method": "r²SCAN", "program": "dft", "energy_above_hull_meV_per_atom": 0, "magnetic_order": "none"}, "notes_on_the_results": {"notes": ["Those differ slightly, which adds to the error of any difference between the runs, and can by itself fail a check.", "The field's k-mesh was a little too coarse. So HSE06's response is corrected by two thirds of the change that r²SCAN shows from that mesh to a converged one, since HSE06's electronic permittivity changed by about that share in our tests. Uncorrected, the mean electronic permittivity is 2.81."]}, "run_times": {"this_property": ["HSE06 single point (42 atoms, 2×2×2 k-mesh): 24 s on 16 vCPUs (AMD EPYC).", "HSE06 DFPT permittivity and Born charges with their ground state (42 atoms, 2×2×2 k-mesh): 11 min on 32 vCPUs (Intel Xeon).", "r²SCAN DFPT permittivity and Born charges with their ground state (42 atoms, 2×2×2 k-mesh): 2.6 min on 16 vCPUs (Intel Xeon).", "r²SCAN DFPT permittivity and Born charges with their ground state (42 atoms, 36 k-points, further k-points of its own for the field's response): 49 s on 16 vCPUs (AMD EPYC).", "Together these used 7.0 vCPU-hours."]}}